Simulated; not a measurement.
{"formula": "V3AlN", "space_group": "Cmcm", "property": "Bader charges", "method": {"name": "r²SCAN, with Bader's analysis of the density", "program": "our DFT code", "known_error": "In our tests on over 100 crystals, our DFT code's and VASP's mean charges of an element differed by 0.01 e in the median, and by about 0.3 e at most, in perchlorates, where our DFT code's match a calculation with all the electrons."}, "notes": ["A Bader charge is not an oxidation state: in a salt it's usually smaller, and in an alloy it also counts how the atoms share the space.", "Our own script averages the atoms' charges, and gives any maximum of the density on a bond between two like atoms of a non-metal or metalloid to those atoms.", "Electrons between the atoms, as in an electride, count as an atom's unless the density has a maximum there."], "caution": "The crystal's structure or ground state is in some doubt; see the notes after the results.", "values": {"mean_charges_e": {"V": 0.75, "Al": -0.47, "N": -1.77}, "mean_basin_volumes_Å3": {"V": 11.5, "Al": 15.7, "N": 9.6}}, "structure": {"cell": {"a": 2.883, "b": 10.374, "c": 7.986}, "sites": [["V", "4c", 0, 0.0273, 0.25], ["V", "8f", 0, 0.3738, 0.0357], ["Al", "4c", 0, 0.7428, 0.25], ["N", "4a", 0, 0, 0]], "relaxed_in": "r²SCAN", "starting_structure": "a calculated one, made by putting other elements into a structure from the Materials Project or the Crystallography Open Database and relaxing it with the learned potential PET-OMat"}, "ground_state": {"method": "r²SCAN", "program": "our DFT code", "energy_above_hull_meV_per_atom": 61, "magnetic_order": "antiferromagnetic"}, "notes_on_the_results": {"notes": ["The remaining notes are on the crystal's structure and ground state.", "DFT often gives a metal weak moments that the real one lacks, so this one's may not be real."]}, "run_times": {"this_property": ["Our DFT code, r²SCAN single point with Bader charges (10 atoms, 800 k-points, spin-polarised): 1.8 min on 16 vCPUs (AMD EPYC)."]}}